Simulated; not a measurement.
{"formula": "BaAl4O7", "space_group": "Pnma", "property": "dielectric response", "method": {"name": "r²SCAN perturbation theory, at 0 K", "program": "dft", "known_error": "In our tests against measurements, in r²SCAN, electronic permittivities of main-group and closed-shell compounds were typically 4% too high (65 crystals), and static ones under 20 were 4% off (85, mostly measured at room temperature)."}, "notes": ["The indices and the reflectance, at normal incidence, hold well below the gap and above the vibrations, and the polarisability is by Clausius and Mossotti's relation. A single permittivity is a mean over directions, and the single index and the reflectance follow from the mean electronic permittivity. The principal indices are listed lowest first, and the birefringence is their spread.", "Tensors have x along a and y in the plane of a and b, and a Born tensor is that of the atom at its site's listed position, with a row for each direction of the field. An element's sites are numbered in the structure's order.", "The listed frequencies are harmonic, at Γ and transverse, with each degenerate set given once. Stability away from Γ wasn't calculated.", "The remaining notes are on the crystal's structure and ground state.", "The gap in r²SCAN is typically 20 to 30% too narrow, by our tests."], "caution": "The crystal's structure or ground state is in some doubt; see the notes after the results.", "values": {"static_permittivity": 13.2, "electronic_permittivity": 2.79, "ionic_permittivity": 10.4, "refractive_index": 1.67, "principal_refractive_indices": [1.668, 1.671, 1.673], "birefringence": 0.005, "reflectance_below_the_gap": 0.063, "electronic_polarisability_Å3_per_formula_unit": 14.5, "static_permittivity_tensor": [[14.3, 0, 0], [0, 8.61, 0], [0, 0, 16.8]], "electronic_permittivity_tensor": [[2.79, 0, 0], [0, 2.78, 0], [0, 0, 2.8]], "born_charges_e": [{"site": "Ba", "mean": 2.67, "tensor": [[2.69, 0, 0.1], [0, 2.58, 0], [0.09, 0, 2.73]]}, {"site": "Al1", "mean": 2.51, "tensor": [[2.54, 0.03, 0.1], [0.07, 2.51, -0.04], [0.06, 0.02, 2.48]]}, {"site": "Al2", "mean": 2.55, "tensor": [[2.47, -0.04, -0.07], [0.03, 2.58, 0.03], [-0.06, 0.07, 2.61]]}, {"site": "O1", "mean": -1.8, "tensor": [[-1.56, 0, -0.09], [0, -2.19, 0], [-0.09, 0, -1.66]]}, {"site": "O2", "mean": -1.83, "tensor": [[-2.1, 0.28, -0.19], [0.22, -1.83, -0.08], [-0.18, -0.05, -1.56]]}, {"site": "O3", "mean": -1.83, "tensor": [[-1.61, 0.03, -0.12], [-0.01, -1.83, 0.27], [-0.11, 0.29, -2.04]]}, {"site": "O4", "mean": -1.83, "tensor": [[-1.87, 0.32, -0.16], [0.35, -1.61, -0.25], [-0.15, -0.26, -2.02]]}], "infrared_active_frequencies_cm-1": [49, 56, 64, 72, 80, 95, 139, 168, 168, 173, 194, 199, 240, 259, 261, 286, 289, 299, 323, 330, 343, 350, 357, 369, 396, 398, 409, 436, 464, 525, 539, 569, 574, 589, 625, 629, 630, 687, 717, 740, 742, 757, 764, 767, 783, 853, 862, 887, 892, 908, 956, 974], "permittivity_that_each_adds": [0.15, 3.61, 2.87, 0.39, 0.22, 0.97, 0.03, 0.01, 0.03, 0.0, 0.02, 0.01, 0.08, 0.03, 0.0, 0.17, 0.02, 0.0, 0.0, 0.11, 0.05, 0.0, 0.27, 0.22, 0.07, 0.0, 0.0, 0.03, 0.0, 0.01, 0.0, 0.06, 0.0, 0.0, 0.06, 0.02, 0.09, 0.03, 0.05, 0.15, 0.08, 0.18, 0.01, 0.03, 0.01, 0.04, 0.06, 0.09, 0.05, 0.02, 0.0, 0.01], "other_optical_frequencies_cm-1": [43, 45, 54, 59, 62, 69, 80, 86, 88, 99, 101, 114, 122, 134, 135, 137, 150, 151, 160, 184, 201, 210, 212, 218, 225, 241, 250, 255, 267, 268, 279, 285, 290, 293, 293, 307, 324, 341, 350, 353, 365, 367, 373, 377, 387, 416, 422, 425, 429, 452, 463, 468, 495, 499, 585, 595, 601, 602, 604, 630, 654, 658, 672, 690, 692, 725, 726, 731, 735, 753, 758, 758, 760, 768, 787, 823, 842, 845, 867, 870, 874, 880, 881, 883, 890, 894, 901, 933, 934], "highest_polar_longitudinal_frequency_cm-1": 985}, "structure": {"cell": {"a": 10.263, "b": 12.891, "c": 4.898}, "sites": [["Ba", "4c", 0.1663, 0.25, 0.2266], ["Al", "8d", 0.0922, 0.6319, 0.2937], ["Al", "8d", 0.1569, 0.0016, 0.7997], ["O", "4c", 0.3384, 0.25, 0.7082], ["O", "8d", 0.0693, 0.1162, 0.8025], ["O", "8d", 0.1097, 0.6134, 0.6454], ["O", "8d", 0.1899, 0.5312, 0.1453]], "relaxed_in": "r²SCAN", "starting_structure": "a calculated one from the Materials Project"}, "ground_state": {"method": "r²SCAN", "program": "dft", "energy_above_hull_meV_per_atom": 40, "magnetic_order": "none"}, "notes_on_the_results": {"notes": ["Of the 10.4 that the ions add to the mean permittivity, 3.61 comes from the vibration at 56 cm⁻¹ (kinetic energy 64% Ba, 22% O and 15% Al), 2.87 from that at 64 cm⁻¹ (61% Ba, 23% O and 16% Al) and 0.97 from that at 95 cm⁻¹ (38% Ba, 36% O and 26% Al). The lowest vibration that adds 0.1 or more is at 49 cm⁻¹ (98% Ba), and adds 0.15. The polar vibrations' mean frequency, weighted by what each adds and taken over inverse squares, is 70 cm⁻¹.", "The lowest optical vibration's kinetic energy is 97% Ba, and the highest one's 62% O and 38% Al.", "The structure's symmetry forbids piezoelectricity.", "The remaining notes are on the crystal's structure and ground state.", "The crystal's relaxation began in space group Pmc2_1 with 48 atoms in the primitive cell, and ended within 0.03 Å of the higher symmetry of space group Pnma.", "Another structure of this formula, one built by analogy with a form of SrAl₄O₇, in space group C2/c, lies 23 meV per atom below the crystal."]}, "run_times": {"this_property": ["r²SCAN DFPT Γ-point phonons, permittivity and Born charges with their ground state (48 atoms, 16 k-points): 3.7 min on one H100 GPU."]}}